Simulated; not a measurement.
{"material": "amorphous In₆₉Sn₂₁Zn₁₀ oxide", "nominal_atomic_percent": {"In": 27.01, "O": 60.86, "Sn": 8.22, "Zn": 3.91}, "how_its_cells_were_made": "The learned potential PET-MAD-S 1.6 cooled 6 melts of about 99 atoms (starting temperature 3300 to 4000 K) at 73 to 250 K/ps, with its pressure corrected to DFT's, to 45% of their starting temperature, and then to 300 K in a few ps. VASP, in r²SCAN+rVV10 without spin, then relaxed each glass's atoms and volume at 0 K. Springs kept the hot anions from pairing. So fast a quench leaves more disorder than a real glass has, and the composition may really crystallise or unmix.", "cell": "Number 5 of 6. One cell's values scatter about the glass's.", "atoms_in_the_cell": {"In": 28, "O": 63, "Sn": 9, "Zn": 3}, "structure": {"method": "A learned potential's quench, last relaxed in r²SCAN+rVV10 by our DFT code.", "cubic_cell_side_angstrom": 11.105, "positions_angstrom": {"In": [[5.03, 7.51, 6.44], [8.54, 5.51, 1.79], [6.7, 10.27, 0.44], [10.47, 5.83, 4.77], [9.04, 10.33, 3.45], [5.62, 10.42, 3.75], [2.82, 4.71, 4.53], [10.59, 11.04, 7.63], [10.26, 4.34, 10.39], [7.52, 7.36, 9.69], [0.33, 7.72, 2.18], [9.12, 2.66, 6.63], [4.86, 2.22, 5.48], [1.83, 2.35, 7.05], [1.26, 10.95, 2.87], [7.38, 2.44, 3.69], [3.3, 10.54, 6.12], [0.31, 8.83, 5.43], [4.36, 1.59, 9.54], [6.5, 4.35, 10.73], [1.81, 6.78, 10.18], [6.88, 0.0, 6.96], [7.45, 5.1, 6.94], [1.26, 1.67, 10.88], [9.37, 1.73, 1.11], [10.45, 9.63, 10.96], [0.51, 3.78, 2.38], [6.02, 5.62, 3.76]], "O": [[1.22, 4.0, 0.22], [0.7, 4.26, 4.42], [10.96, 1.85, 6.85], [9.33, 8.38, 9.71], [5.07, 8.75, 1.32], [0.41, 10.76, 9.52], [2.64, 3.89, 2.61], [10.9, 10.61, 4.37], [10.37, 5.96, 2.6], [5.54, 1.55, 3.39], [3.18, 8.83, 10.24], [7.19, 10.26, 2.42], [3.32, 2.17, 0.48], [3.57, 10.93, 2.7], [7.38, 2.52, 0.09], [4.58, 2.65, 7.53], [5.25, 4.59, 1.35], [6.58, 8.92, 7.2], [4.87, 4.2, 4.83], [3.7, 10.99, 8.52], [7.75, 10.12, 5.13], [5.58, 5.67, 7.57], [2.19, 9.58, 4.64], [1.09, 8.07, 8.61], [10.1, 2.23, 10.13], [9.75, 3.79, 1.32], [2.98, 6.03, 8.64], [3.25, 6.63, 5.53], [6.49, 9.12, 9.9], [7.24, 2.11, 5.77], [9.86, 9.1, 7.03], [5.23, 0.14, 5.74], [4.86, 0.16, 0.22], [3.18, 6.14, 0.49], [8.71, 0.72, 7.79], [5.85, 6.37, 10.39], [8.93, 1.32, 3.07], [1.66, 10.81, 0.69], [2.84, 1.46, 5.5], [8.1, 3.49, 8.39], [6.83, 6.71, 5.44], [4.58, 3.78, 9.94], [2.21, 2.15, 9.09], [6.89, 6.74, 2.11], [0.35, 7.74, 0.16], [8.4, 5.49, 10.73], [9.1, 4.58, 5.85], [2.34, 8.56, 2.1], [6.34, 0.87, 8.9], [3.69, 8.77, 7.43], [2.49, 4.3, 6.68], [1.1, 7.24, 4.05], [8.66, 0.08, 10.96], [4.2, 6.45, 3.02], [9.48, 7.83, 4.64], [0.38, 1.66, 1.82], [7.64, 4.39, 3.33], [0.17, 6.82, 6.51], [10.36, 9.57, 1.94], [4.81, 8.73, 4.62], [8.41, 6.84, 7.73], [11.1, 5.72, 9.17], [1.34, 10.32, 7.0]], "Sn": [[5.06, 6.77, 1.12], [4.05, 4.49, 8.09], [10.35, 7.37, 8.28], [8.11, 8.3, 6.02], [8.1, 1.67, 9.51], [3.09, 7.93, 3.88], [3.3, 4.16, 0.73], [3.43, 9.83, 0.91], [2.11, 9.75, 8.79]], "Zn": [[4.38, 1.43, 1.87], [1.94, 6.34, 7.05], [4.92, 9.38, 8.92]]}}, "density": {"method": "The volume that VASP's r²SCAN+rVV10 gave after the learned potential's quench.", "known_error": "It was 4% from the measured density (root mean square) in 45 oxide glasses and dense films.", "g_per_cm3": 6.65}, "thermal_conductivity": {"method": "Calculated by the harmonic theory of Allen and Feldman, in r²SCAN+rVV10 without spin, by our plane-wave PAW DFT code. That relaxed the cell's atoms again at its volume, to 0.003 eV/Å, and found its force constants by perturbation theory, at 500 eV and Γ. They were interpolated to 4×4×4 wavevectors, with the long-ranged forces of the Born charges. A mode's diffusivity sums its couplings to the others by the heat flux, and we gave that sum's delta function a Gaussian's standard deviation of 0.98 meV, which is four spacings of the lower half of the modes. The modes have Bose–Einstein statistics, and the structure is frozen at every temperature. Anharmonicity, the long free paths of sound waves, any electrons' heat and a film's interfaces are left out.", "known_error": "It usually reads low, and it failed its check on films. For about 55 bulk oxide glasses at room temperature, it gave a median 0.8 of the measured value, and 0.65 to 1.1 for eight in ten. About a quarter of those were measured as diffusivities, which we multiplied by our own heat capacities. For 19 oxide and nitride films the median was 0.8 too, but that range was 0.5 to 1.6, and it predicted the changes between one laboratory's films no better than assuming none. In–Zn and In–Ga–Zn oxides read 0.45 to 0.75, and no oxide of Hf or Zr could be checked. Other temperatures are nearly unchecked, and the cold values can be much lower still, as Si₃N₄'s was at 100 K.", "at_300_k_w_per_m_k": 0.779, "along_x_y_and_z_at_300_k_w_per_m_k": [0.848, 0.714, 0.776], "by_temperature_w_per_m_k": {"100 K": 0.435, "150 K": 0.571, "200 K": 0.667, "250 K": 0.734, "300 K": 0.779, "400 K": 0.835, "500 K": 0.865, "600 K": 0.882}}, "dielectric_response": {"method": "Perturbation theory in r²SCAN+rVV10 by our DFT code, on a shifted 2×2×2 mesh, with the ions' part from the harmonic modes at Γ. One soft mode can dominate that part in a cell.", "known_error": "These weren't themselves checked against measurements. In 356 oxide cells both constants were a median 2% above those of a method in VASP, whose static constant erred by about 25% against measured oxides. That one was 1.6 to 1.8 times too high for five of nine films with much La or Zr, and only 0.4 to 0.6 of the four highest measured constants, those of Nb₂O₅, SrTa₂O₆, LaLuO₃ and a bismuth borate.", "electronic_dielectric_constant": 4.41, "static_dielectric_constant": 17.0, "mean_born_charges_e": {"In": 3.27, "O": -2.12, "Sn": 3.97, "Zn": 2.15}}, "notes_on_the_results": {"remarks": ["1 of the 6 melts showed Bragg peaks at first, and ended amorphous only when cooled again, faster."]}, "run_times": ["r²SCAN+rVV10 relaxation, perturbation theory with a field and Allen–Feldman sums in our DFT code (103 atoms): 1,374 s on 16 vCPUs (Intel Xeon)."]}